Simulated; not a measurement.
{"series": "Ir(CH2CHCCH2)* → Ir* + CH2CHCCH2*, on the clean faces of conductors", "what_changes": "the face", "about": "These values are gathered from the members' own records, and the series may have further members that aren't given here. A pair of members is compared in the methods that have both. The methods disagree on it if two put it in opposite orders, each by more than any stated margin, and it's otherwise too close to tell if one is within that margin. Signs are counted likewise. A percentage is null where the mean size is within the margin. Agreement between methods doesn't show that they're right.", "quantities": [{"quantity": "the reaction's energy, in eV", "methods_and_checks": ["Plane-wave PAW DFT. rev-vdW-DF2 made the structures and vibrations, from starts that learned potentials proposed, and r²SCAN+rVV10, optB88-vdW and RPBE are single points on those structures. optB88-vdW is close kin to rev-vdW-DF2, so their agreement shows little, and RPBE has no dispersion, so it binds large fragments too weakly. A star marks what is adsorbed. Each fragment is alone in its cell on a clean face, where a film that grows is crowded and rough. Energies are electronic, with no zero-point energy unless they say so. Against 9 binding energies of H, O and small molecules on Ru, Rh and Ir, derived from measurements, the mean absolute error was 0.33 eV (29% of the mean size) in rev-vdW-DF2, 0.49 (43%) in r²SCAN+rVV10, 0.33 (29%) in optB88-vdW and 0.29 (25%) in RPBE. In rev-vdW-DF2, all of them were too strong. RPBE's error is mostly that of NH₃ and two alkanes, which it binds too weakly or not at all. In rev-vdW-DF2, 7 differences between them of over 0.2 eV (0.61 on average) were 25% off, and 100% had the right sign. So rev-vdW-DF2 missed our pass mark (0.2 eV and 25%, with differences under 50% off and 85% right in sign). Trends between faces are barely tested. No measured case had a halogen, a precursor or a large ligand, or was on Mo or a compound. In all 26 whole reactions that were checked against tabulated enthalpies (of metal halides, carbonyls and RuO₄), all four methods put the way from the gaseous precursor to the film too far uphill, by a mean 1.6 to 1.9 eV a molecule (47% to 57% of the mean size). Their spread doesn't show this error, and how it's shared among the steps is unknown."], "members": [{"member": "Ir(111)", "rev-vdW-DF2": -0.07, "r²SCAN+rVV10": -0.09, "optB88-vdW": -0.03, "RPBE": 0.15}, {"member": "Ir(211)", "rev-vdW-DF2": 0.05, "r²SCAN+rVV10": 0.06, "optB88-vdW": 0.02, "RPBE": 0.05}], "agreement": {"margin": 0.05, "all methods but RPBE": {"on_each_member's_sign": {"agree": 0, "disagree": 0, "too_close_to_tell": 2}, "on_each_pair's_order": {"agree": 0, "disagree": 0, "too_close_to_tell": 1}}, "all methods": {"on_each_member's_sign": {"agree": 0, "disagree": 1, "too_close_to_tell": 1}, "on_each_pair's_order": {"agree": 0, "disagree": 1}}, "r²SCAN+rVV10 against rev-vdW-DF2": {"on_each_member's_sign": {"agree": 1, "disagree": 0, "too_close_to_tell": 1}, "on_each_pair's_order": {"agree": 1, "disagree": 0}, "mean_difference": -0.005, "mean_absolute_difference_as_percent_of_the_mean_size": 25.0, "mean_absolute_difference_in_changes_between_members_as_percent_of_their_mean_size": 25.0}, "optB88-vdW against rev-vdW-DF2": {"on_each_member's_sign": {"agree": 0, "disagree": 0, "too_close_to_tell": 2}, "on_each_pair's_order": {"agree": 0, "disagree": 0, "too_close_to_tell": 1}, "mean_difference": 0.005, "mean_absolute_difference_as_percent_of_the_mean_size": 58.3, "mean_absolute_difference_in_changes_between_members_as_percent_of_their_mean_size": 58.3}, "RPBE against rev-vdW-DF2": {"on_each_member's_sign": {"agree": 0, "disagree": 1, "too_close_to_tell": 1}, "on_each_pair's_order": {"agree": 0, "disagree": 1}, "mean_difference": 0.11, "mean_absolute_difference_as_percent_of_the_mean_size": 183.3, "mean_absolute_difference_in_changes_between_members_as_percent_of_their_mean_size": 183.3}}}, {"quantity": "the barrier, as the rise from the reactants to the highest of them, the top and the products, in eV", "methods_and_checks": ["Plane-wave PAW DFT. rev-vdW-DF2 made the structures and vibrations, from starts that learned potentials proposed, and r²SCAN+rVV10, optB88-vdW and RPBE are single points on those structures. optB88-vdW is close kin to rev-vdW-DF2, so their agreement shows little, and RPBE has no dispersion, so it binds large fragments too weakly. A star marks what is adsorbed. Each fragment is alone in its cell on a clean face, where a film that grows is crowded and rough. Energies are electronic, with no zero-point energy unless they say so. Against 15 barriers of small molecules on Ru, Rh, Ir and NiAl, derived from measurements (three are those of functionals that match molecular beams, one of them RPBE), the mean absolute error was 0.41 eV (46% of the mean size) in rev-vdW-DF2, 0.50 (55%) in r²SCAN+rVV10, 0.35 (39%) in optB88-vdW and 0.16 (18%) in RPBE. On average rev-vdW-DF2 put the 7 from the gas 0.56 eV (77%) too low, the 5 splittings on the surface 0.29 eV (31%) too low and the 3 recombinations 0.28 eV (22%) too high. In rev-vdW-DF2, 29 differences between them of over 0.2 eV (0.87 on average) were 58% off, and 86% had the right sign. So rev-vdW-DF2 missed our pass mark (0.2 eV and 25%, with differences under 50% off and 85% right in sign). RPBE met it. Trends between faces are barely tested. No measured case had a halogen, a precursor or a large ligand, or was on Mo or a silicide. In all 26 whole reactions that were checked against tabulated enthalpies (of metal halides, carbonyls and RuO₄), all four methods put the way from the gaseous precursor to the film too far uphill, by a mean 1.6 to 1.9 eV a molecule (47% to 57% of the mean size). Their spread doesn't show this error, and how it's shared among the steps is unknown."], "members": [{"member": "Ir(111)", "rev-vdW-DF2": 0.49, "r²SCAN+rVV10": 0.51, "optB88-vdW": 0.54, "RPBE": 0.78}, {"member": "Ir(211)", "note": "The saddle's mode hardly changes the reacting Ir–C distance, so it's mainly another motion, such as a turn, a slide or an approach to the slab.", "rev-vdW-DF2": 0.99, "r²SCAN+rVV10": 1.05, "optB88-vdW": 0.91, "RPBE": 1.07}], "agreement": {"margin": 0.05, "all methods but RPBE": {"on_each_member's_sign": {"agree": 2, "disagree": 0}, "on_each_pair's_order": {"agree": 1, "disagree": 0}}, "all methods": {"on_each_member's_sign": {"agree": 2, "disagree": 0}, "on_each_pair's_order": {"agree": 1, "disagree": 0}}, "r²SCAN+rVV10 against rev-vdW-DF2": {"on_each_member's_sign": {"agree": 2, "disagree": 0}, "on_each_pair's_order": {"agree": 1, "disagree": 0}, "mean_difference": 0.04, "mean_absolute_difference_as_percent_of_the_mean_size": 5.4, "mean_absolute_difference_in_changes_between_members_as_percent_of_their_mean_size": 8.0}, "optB88-vdW against rev-vdW-DF2": {"on_each_member's_sign": {"agree": 2, "disagree": 0}, "on_each_pair's_order": {"agree": 1, "disagree": 0}, "mean_difference": -0.015, "mean_absolute_difference_as_percent_of_the_mean_size": 8.8, "mean_absolute_difference_in_changes_between_members_as_percent_of_their_mean_size": 26.0}, "RPBE against rev-vdW-DF2": {"on_each_member's_sign": {"agree": 2, "disagree": 0}, "on_each_pair's_order": {"agree": 1, "disagree": 0}, "mean_difference": 0.185, "mean_absolute_difference_as_percent_of_the_mean_size": 25.0, "mean_absolute_difference_in_changes_between_members_as_percent_of_their_mean_size": 42.0}}}]}